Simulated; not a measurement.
{"material": "MgY on ZnO(10-10)", "family": "contacts to zinc oxide and gallium oxide", "design": {"semiconductor": "ZnO", "face": "(10-10)", "contact": "MgY"}, "name": "MgY on ZnO(10-10)", "semiconductor": "ZnO", "semiconductor_face": "(10-10)", "contact": "MgY", "contact_structure": "relaxed from COD 1539461", "contact_space_group": "Pm-3m", "spin": "none, so any magnetic order is left out", "terminating_element": null, "segregated_element": null, "method": "Periodic cells of alternating semiconductor and contact, each with two interfaces and its own orientation of the contact, which takes the strain. The learned potential PET-MAD chose each cell's endings and arrangement. Our DFT code then relaxed all but the semiconductor's middle in r²SCAN (PAW, 480 eV). A barrier joins r²SCAN's Fermi level to the bulk's HSE06 band edges through the electrostatic potential in that middle, with spin–orbit coupling in the valence edge. It and the interface energy are means of the cell's two interfaces. The interface energy is against the bulk semiconductor and the strained contact, whose strain energy is the learned potential's, at the chemical potentials given, which are in the middle of any range that is left free, and against the pure element for any added atoms. That with no reservoir has each cell at the potentials that favour it least, of those that the two crystals allow. A relaxation has settled once its forces are under 0.12 eV/Å and the next step promises under 0.03 eV, or once they are under 0.35 eV/Å and two steps have gained under 0.03 eV.", "check_against_measurements": {"summary": "This method failed its comparison with measurements on such contacts. Against published electron barriers of 28 contacts on ZnO and β-Ga₂O₃, it was 0.57 eV off (root mean square), and 0.28 eV too low on average. The difference between two contacts was 0.75 eV off, which is worse than the 0.25 eV of predicting none, as it makes barriers vary with the metal far more than measured ones do. Compounds and interface energies are unchecked. That comparison came before the search was made to favour stoichiometric faces, and a rerun of most of its cases was still worse than predicting none. The calculated gaps of ZnO and β-Ga₂O₃ are only 2.50 and 4.19 eV, against a measured 3.35 (as quoted in Allen's thesis, University of Canterbury, 2008) and 4.88 (as quoted by Mock et al., Physical Review B 96, 245205, 2017), so hole barriers are probably too low. So these values are this method's, and aren't known to be a real contact's.", "properties": {}}, "notes": ["every interface is clean and at 0 K; the search lets the outer 3 to 4 Å of each crystal mix, which for a reactive metal can take up most or all of the contact, as that may be only 11 Å thick", "the search is short and can miss the lowest arrangement, and the barriers have no image lowering or band bending", "the k-mesh is shifted to leave out the zone's centre, so states at a band's very edge aren't sampled; a negative barrier means that the Fermi level lies in the band, and its size is rough", "VASP supplied the band edges' small steps from the k-mesh to the true extrema, and the spin–orbit shift", "in choosing the cells, any more or less O than a stoichiometric face has was priced at whichever end of the semiconductor's range of chemical potentials favours it least"], "caution": "Some of these results are doubtful; see the notes after them.", "electron_barrier_eV": -0.5, "hole_barrier_eV": 3.0, "hse06_band_gap_eV": 2.5, "interface_energy_J_per_m2": -4.22, "interface_energy_with_no_reservoir_J_per_m2": -2.89, "values_are": "means over the cells", "cells_without_a_result": 0, "barrier_standard_error_eV": 0.27, "barrier_standard_error_is": "from the 0.27 eV by which such a contact's cells usually scatter", "chemical_potentials_against_the_elements_eV": {"Zn": -1.64, "O": -1.64, "Mg": -0.13, "Y": -0.13}, "cells": [{"contact_face": "(111)", "contact_strains_percent": [3.9, -3.2], "area_angstrom2": 50.8, "formula": "Mg11O50Y13Zn45", "electron_barrier_eV": -0.5, "hole_barrier_eV": 3.0, "interface_energy_J_per_m2": -4.22, "rough_electron_barriers_at_the_semiconductors_upper_and_lower_faces_from_the_field_in_its_middle_eV": [-0.55, -0.44], "k_mesh": [6, 4, 1], "largest_force_eV_per_angstrom": 0.049, "relaxation_settled": true, "thickest_mixed_layer_angstrom": 4.9, "contact_atoms": 24, "contact_atoms_over_3.6_angstrom_from_the_semiconductors": 4, "structure_from_the_learned_potential": {"lattice_angstrom": [[0.0, 5.226, 0.0], [-9.716, 0.0, 0.0], [3.395, -0.199, 35.052]], "species": ["Mg", "Mg", "O", "O", "Y", "Mg", "Y", "Zn", "Mg", "O", "O", "O", "O", "O", "Zn", "O", "Zn", "Zn", "O", "Zn", "Zn", "Zn", "O", "O", "O", "O", "O", "Zn", "Zn", "Zn", "Zn", "O", "Zn", "O", "Zn", "O", "Zn", "O", "Zn", "O", "Zn", "O", "Zn", "O", "Zn", "O", "Zn", "O", "Zn", "O", "Zn", "O", "Zn", "O", "Zn", "O", "Zn", "O", "Zn", "O", "Zn", "O", "Zn", "O", "Zn", "O", "Zn", "O", "Zn", "O", "Zn", "O", "Zn", "O", "Zn", "O", "Zn", "O", "Zn", "Zn", "Zn", "O", "O", "O", "Zn", "O", "O", "O", "Zn", "Zn", "Zn", "O", "Zn", "Y", "Zn", "O", "O", "Y", "O", "Y", "Y", "O", "O", "Y", "Zn", "Mg", "Zn", "Mg", "Mg", "Y", "Y", "Mg", "Mg", "Y", "Y", "Mg", "Mg", "Y", "Y"], "cartesian_positions_angstrom": [[-4.435, 4.715, -13.321], [-9.618, 1.824, -13.032], [-1.811, 1.39, -12.501], [-8.15, 0.644, -12.192], [-6.468, 2.098, -11.855], [-3.25, 2.537, -11.647], [-1.727, 5.2, -10.739], [-4.853, 5.033, -10.624], [-8.059, 5.012, -10.377], [-7.929, 3.041, -10.351], [-4.866, 2.904, -10.323], [-1.811, 3.033, -10.248], [-6.442, 0.499, -9.504], [-9.696, 0.477, -9.513], [-9.698, 2.499, -9.455], [-3.294, 0.478, -9.349], [-6.438, 2.452, -9.08], [-3.345, 2.436, -9.037], [-9.708, 3.164, -7.607], [-9.721, 5.155, -7.536], [-6.472, 5.194, -7.506], [-3.24, 5.164, -7.409], [-6.477, 3.223, -7.376], [-3.25, 3.201, -7.328], [-8.11, 0.587, -6.617], [-4.876, 0.6, -6.565], [-1.588, 0.585, -6.585], [-8.154, 2.568, -6.513], [-1.551, 2.566, -6.512], [-4.878, 2.562, -6.412], [-4.861, 0.011, -4.636], [-4.86, 3.268, -4.631], [-1.616, -0.0, -4.65], [-1.611, 3.245, -4.696], [-8.098, 0.007, -4.671], [-8.104, 3.248, -4.7], [-6.478, 2.62, -3.74], [-6.478, 0.64, -3.74], [-3.239, 2.62, -3.74], [-3.239, 0.64, -3.74], [0.0, 2.62, -3.74], [0.0, 0.64, -3.74], [-3.239, 0.008, -1.87], [-3.239, 3.253, -1.87], [0.0, 0.008, -1.87], [0.0, 3.253, -1.87], [-6.478, 0.008, -1.87], [-6.478, 3.253, -1.87], [-4.858, 2.62, -0.935], [-4.858, 0.64, -0.935], [-1.619, 2.62, -0.935], [-1.619, 0.64, -0.935], [-8.097, 2.62, -0.935], [-8.097, 0.64, -0.935], [-1.619, 0.008, 0.935], [-1.619, 3.253, 0.935], [-8.097, 0.008, 0.935], [-8.097, 3.253, 0.935], [-4.858, 0.008, 0.935], [-4.858, 3.253, 0.935], [-3.239, 2.62, 1.87], [-3.239, 0.64, 1.87], [0.0, 2.62, 1.87], [0.0, 0.64, 1.87], [-6.478, 2.62, 1.87], [-6.478, 0.64, 1.87], [0.0, 0.008, 3.74], [0.0, 3.253, 3.74], [-6.478, 0.008, 3.74], [-6.478, 3.253, 3.74], [-3.239, 0.008, 3.74], [-3.239, 3.253, 3.74], [-1.612, 2.635, 4.694], [-1.615, 0.647, 4.69], [-8.114, 2.602, 4.588], [-8.099, 0.631, 4.697], [-4.837, 2.594, 4.606], [-4.877, 0.62, 4.707], [-8.227, 5.196, 6.51], [-1.652, 5.238, 6.53], [-4.877, 5.165, 6.546], [-8.083, 3.228, 6.49], [-1.54, 3.247, 6.604], [-4.789, 3.191, 6.547], [-6.449, 2.423, 7.023], [-3.292, 0.595, 7.431], [-6.555, 0.571, 7.512], [-0.017, 0.668, 7.603], [-9.629, 2.648, 7.601], [-3.18, 2.586, 7.578], [-0.832, 4.897, 9.194], [-8.852, 3.656, 9.242], [-3.428, 0.186, 9.431], [-7.142, 5.14, 9.555], [-2.576, 2.864, 9.917], [-7.296, 1.386, 11.099], [-6.828, 3.993, 11.382], [-9.08, 2.782, 11.284], [-1.473, 2.213, 11.412], [-5.16, 2.814, 11.807], [-1.909, 5.384, 12.082], [-9.531, 4.826, 12.004], [-3.786, 4.226, 12.632], [-7.639, 5.337, 12.925], [-7.794, 2.712, 14.47], [-4.032, 4.497, 14.548], [-9.963, 1.683, 14.482], [-0.541, 4.339, 15.318], [-5.469, 1.907, 15.378], [-7.016, 4.553, 16.596], [-2.413, 1.756, 16.463], [-8.834, 1.896, 17.127], [-3.939, 4.398, 17.638], [-5.637, 1.828, 18.75], [-0.738, 4.484, 18.55], [-7.28, 4.389, 19.861], [-2.427, 1.892, 19.872], [-4.264, 4.574, 20.988], [-8.929, 1.777, 20.508]]}, "structure_relaxed_in_r2scan": {"lattice_angstrom": [[0.0, 5.226, 0.0], [-9.716, 0.0, 0.0], [3.414, -0.185, 35.069]], "species": ["Mg", "Mg", "O", "O", "Y", "Mg", "Y", "Zn", "Mg", "O", "O", "O", "O", "O", "Zn", "O", "Zn", "Zn", "O", "Zn", "Zn", "Zn", "O", "O", "O", "O", "O", "Zn", "Zn", "Zn", "Zn", "O", "Zn", "O", "Zn", "O", "Zn", "O", "Zn", "O", "Zn", "O", "Zn", "O", "Zn", "O", "Zn", "O", "Zn", "O", "Zn", "O", "Zn", "O", "Zn", "O", "Zn", "O", "Zn", "O", "Zn", "O", "Zn", "O", "Zn", "O", "Zn", "O", "Zn", "O", "Zn", "O", "Zn", "O", "Zn", "O", "Zn", "O", "Zn", "Zn", "Zn", "O", "O", "O", "Zn", "O", "O", "O", "Zn", "Zn", "Zn", "O", "Zn", "Y", "Zn", "O", "O", "Y", "O", "Y", "Y", "O", "O", "Y", "Zn", "Mg", "Zn", "Mg", "Mg", "Y", "Y", "Mg", "Mg", "Y", "Y", "Mg", "Mg", "Y", "Y"], "cartesian_positions_angstrom": [[-4.48, 4.702, -13.345], [-9.606, 1.857, -13.064], [-1.793, 1.432, -12.475], [-8.189, 0.638, -12.194], [-6.5, 2.103, -11.889], [-3.225, 2.604, -11.646], [-1.702, 5.226, -10.744], [-4.877, 5.008, -10.624], [-8.053, 5.009, -10.38], [-7.936, 3.037, -10.362], [-4.863, 2.901, -10.323], [-1.793, 3.059, -10.238], [-6.451, 0.502, -9.491], [-9.69, 0.482, -9.506], [-9.689, 2.5, -9.458], [-3.288, 0.491, -9.379], [-6.442, 2.45, -9.095], [-3.336, 2.442, -9.05], [-9.706, 3.171, -7.606], [-9.717, 5.161, -7.542], [-6.466, 5.195, -7.513], [-3.242, 5.17, -7.439], [-6.473, 3.225, -7.385], [-3.252, 3.207, -7.337], [-8.106, 0.593, -6.614], [-4.87, 0.604, -6.565], [-1.591, 0.591, -6.592], [-8.15, 2.574, -6.519], [-1.551, 2.572, -6.52], [-4.877, 2.568, -6.415], [-4.861, 0.012, -4.648], [-4.86, 3.269, -4.626], [-1.615, 0.002, -4.666], [-1.611, 3.246, -4.692], [-8.098, 0.008, -4.681], [-8.103, 3.249, -4.695], [-6.478, 2.62, -3.74], [-6.478, 0.64, -3.74], [-3.239, 2.62, -3.74], [-3.239, 0.64, -3.74], [0.0, 2.62, -3.74], [0.0, 0.64, -3.74], [-3.239, 0.008, -1.87], [-3.239, 3.253, -1.87], [0.0, 0.008, -1.87], [0.0, 3.253, -1.87], [-6.478, 0.008, -1.87], [-6.478, 3.253, -1.87], [-4.858, 2.62, -0.935], [-4.858, 0.64, -0.935], [-1.619, 2.62, -0.935], [-1.619, 0.64, -0.935], [-8.097, 2.62, -0.935], [-8.097, 0.64, -0.935], [-1.619, 0.008, 0.935], [-1.619, 3.253, 0.935], [-8.097, 0.008, 0.935], [-8.097, 3.253, 0.935], [-4.858, 0.008, 0.935], [-4.858, 3.253, 0.935], [-3.239, 2.62, 1.87], [-3.239, 0.64, 1.87], [0.0, 2.62, 1.87], [0.0, 0.64, 1.87], [-6.478, 2.62, 1.87], [-6.478, 0.64, 1.87], [0.0, 0.008, 3.74], [0.0, 3.253, 3.74], [-6.478, 0.008, 3.74], [-6.478, 3.253, 3.74], [-3.239, 0.008, 3.74], [-3.239, 3.253, 3.74], [-1.613, 2.638, 4.706], [-1.615, 0.65, 4.687], [-8.113, 2.607, 4.601], [-8.101, 0.634, 4.696], [-4.835, 2.6, 4.622], [-4.875, 0.624, 4.7], [-8.226, 5.203, 6.517], [-1.648, 5.251, 6.532], [-4.879, 5.175, 6.547], [-8.077, 3.231, 6.498], [-1.541, 3.256, 6.608], [-4.794, 3.2, 6.559], [-6.446, 2.438, 7.085], [-3.291, 0.616, 7.424], [-6.553, 0.571, 7.527], [-0.016, 0.675, 7.628], [-9.631, 2.652, 7.596], [-3.187, 2.6, 7.588], [-0.851, 4.89, 9.175], [-8.869, 3.67, 9.25], [-3.473, 0.158, 9.408], [-7.131, 5.124, 9.564], [-2.525, 2.849, 9.918], [-7.311, 1.379, 11.094], [-6.828, 3.978, 11.4], [-9.078, 2.787, 11.275], [-1.463, 2.195, 11.405], [-5.143, 2.814, 11.824], [-1.92, 5.384, 12.091], [-9.55, 4.803, 12.036], [-3.733, 4.162, 12.64], [-7.647, 5.335, 12.924], [-7.814, 2.718, 14.507], [-4.045, 4.522, 14.538], [-10.002, 1.694, 14.483], [-0.55, 4.333, 15.348], [-5.451, 1.919, 15.353], [-7.012, 4.588, 16.56], [-2.419, 1.748, 16.486], [-8.842, 1.902, 17.183], [-3.967, 4.398, 17.658], [-5.627, 1.828, 18.766], [-0.754, 4.478, 18.546], [-7.283, 4.392, 19.784], [-2.439, 1.906, 19.868], [-4.322, 4.574, 21.019], [-8.885, 1.736, 20.569]]}}], "notes_on_the_results": {"notes": ["in cell 1 one or more of the contact's atoms have at least four O neighbours, as in their oxide, which the mixed layer's thickness can miss; the barrier is that of this reacted interface", "in cell 1 the two interfaces together hold much more O than the semiconductor's formula gives, as the search could add and remove atoms; a real contact with less O to draw on could have another barrier", "at electron barriers under 0.37 eV the Fermi level is inside r²SCAN's own conduction band, whose electrons may hold the barrier up", "in its cell the two crystals have mixed, so the interface isn't abrupt: the barrier there is that of the mixed layer found, and not of the contact's own crystal and face, and the interface energy includes the heat of that reaction, as far as this thin cell and short search let it go", "the search could add or remove atoms at the chemical potentials given, as if from a reservoir, and the interface energy includes what that gained; had the two crystals been their only source, with pure elements left over, the same cells would give −2.89 J/m², or less if those elements reacted in turn"]}, "run_times": ["structure search with the learned potential PET-MAD (119 atoms): 723 s on 16 vCPUs (AMD EPYC).", "r²SCAN relaxation in our DFT code (119 atoms): 207 s on 16 vCPUs (Intel Xeon).", "r²SCAN single point in our DFT code (119 atoms): 662 s on 16 vCPUs (Intel Xeon)."]}